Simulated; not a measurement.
{"formula": "La3FeSb", "space_group": "Pm-3m", "property": "Mössbauer parameters", "of": {"nucleus": "57Fe"}, "method": {"name": "r²SCAN+rVV10", "program": "dft", "known_error": "In our tests its isomer shifts missed 37 measured ones by 0.07 mm/s on average, and its splittings were typically a quarter off, but far more in FeSi, FeP and FeSe and where d orbitals are nearly degenerate."}, "notes": ["The parameters are for atoms at rest. Velocities are for the γ ray of 14.41 keV.", "The isomer shift is against α-iron, at room temperature, from the density at the nucleus by a straight line that is fitted to the measured shifts of 37 sites.", "The values leave out spin–orbit coupling.", "The remaining notes are on the crystal's structure and ground state.", "r²SCAN puts the magnetic metals Cr, Fe and Co too low in energy beside many of their compounds, so one that has been made can seem unstable, most of all where that element is among its competing phases."], "structure": {"cell": {"a": 5.192}, "sites": [["La", "3c", 0, 0.5, 0.5], ["Fe", "1b", 0.5, 0.5, 0.5], ["Sb", "1a", 0, 0, 0]], "relaxed_in": "r²SCAN+rVV10", "starting_structure": "a calculated one from the Alexandria database"}, "values": {"sites": {"Fe": {"isomer_shift_mm_per_s": -0.31, "quadrupole_splitting_mm_per_s": 0}}}, "ground_state": {"method": "r²SCAN+rVV10", "program": "dft", "energy_above_hull_meV_per_atom": 174, "magnetic_order": "none"}, "notes_on_the_results": {"notes": ["By Löwdin's projections, Fe's d orbitals hold 7.10 electrons. These counts move charge from anions to cations, so they compare only between sites with like neighbours, and to about 0.03 electron."]}, "run_times": {"this_property": ["r²SCAN+rVV10 single point with electric field gradients, 2 runs (5 atoms): 16 s (1,372 k-points) and 22 s (2,916 k-points) on 4 vCPUs (AMD EPYC).", "r²SCAN+rVV10 single point (5 atoms, 686 k-points): 14 s on 4 vCPUs (AMD EPYC).", "Together these used 3.5 vCPU-minutes."]}}